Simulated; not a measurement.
{"formula": "ZnGa2S4", "space_group": "I-4", "property": "formation and cohesive energy", "units": {"formation energy": "eV per atom", "cohesive energy": "eV per atom"}, "notes": ["These energies are for 0 K, without zero-point motion, and without spin–orbit coupling unless their method names it.", "The starting structure is a calculated one from the Materials Project, with 7 atoms in the primitive cell.", "A method without structure_from relaxed the crystal itself. Its time sums all of its runs on this crystal, with any search of magnetic orders. A method with structure_from starts from that ground state, whose runs its time leaves out, and so does one with relaxed_again_from, which then relaxes the crystal by its own method. Runs on elements and free atoms, which many crystals share, are mostly left out too. Machines differ, so like runs' times can differ severalfold. K-points are counted before symmetry."], "calculated": {"the local density approximation": [{"method": "LDA", "program": "our DFT code", "notes": ["Its PAW files were made for PBE, and in tests two programs' LDA formation energies typically differed by 0.01 eV per atom, and by 0.02 in oxides."], "values": {"formation energy": -0.77}, "vCPU_hours": 0.028, "longest_run": "Our DFT code, LDA single point with band energies (7 atoms, 75 k-points, bands at 80 k-points): 7 s on 4 vCPUs (AMD EPYC)"}], "GGAs": [{"method": "BLYP", "program": "our DFT code", "values": {"formation energy": -0.76}, "vCPU_hours": 0.031, "longest_run": "Our DFT code, BLYP single point with band energies (7 atoms, 75 k-points, bands at 80 k-points): 8 s on 4 vCPUs (AMD EPYC)"}, {"method": "PBE", "program": "VASP 6.6.1", "values": {"formation energy": -0.735}}, {"method": "PBE", "program": "our DFT code", "values": {"formation energy": -0.741}, "vCPU_hours": 0.033, "longest_run": "Our DFT code, PBE single point with band energies (7 atoms, 75 k-points, bands at 80 k-points): 8 s on 4 vCPUs (AMD EPYC)"}, {"method": "PBEsol", "program": "our DFT code", "values": {"formation energy": -0.752}, "vCPU_hours": 0.027, "longest_run": "Our DFT code, PBEsol single point with band energies (7 atoms, 75 k-points, bands at 80 k-points): 7 s on 4 vCPUs (AMD EPYC)"}, {"method": "PBEsol", "program": "VASP 6.6.1", "values": {"formation energy": -0.747}}, {"method": "revPBE", "program": "our DFT code", "values": {"formation energy": -0.698}, "vCPU_hours": 0.029, "longest_run": "Our DFT code, revPBE single point with band energies (7 atoms, 75 k-points, bands at 80 k-points): 7 s on 4 vCPUs (AMD EPYC)"}, {"method": "RPBE", "program": "our DFT code", "values": {"formation energy": -0.698}, "vCPU_hours": 0.03, "longest_run": "Our DFT code, RPBE single point with band energies (7 atoms, 75 k-points, bands at 80 k-points): 8 s on 4 vCPUs (AMD EPYC)"}], "GGAs with dispersion forces": [{"method": "BEEF-vdW", "program": "VASP 6.6.1", "values": {"formation energy": -0.76}}, {"method": "optB86b-vdW", "program": "VASP 6.6.1", "values": {"formation energy": -0.778}}, {"method": "optB88-vdW", "program": "VASP 6.6.1", "values": {"formation energy": -0.802}}, {"method": "PBE+D3", "program": "our DFT code", "values": {"formation energy": -0.77}, "vCPU_hours": 0.031, "longest_run": "Our DFT code, PBE+D3 single point with band energies (7 atoms, 75 k-points, bands at 80 k-points): 7 s on 4 vCPUs (AMD EPYC)"}, {"method": "rev-vdW-DF2", "program": "VASP 6.6.1", "values": {"formation energy": -0.778}}, {"method": "revPBE+D3", "program": "our DFT code", "values": {"formation energy": -0.779}, "vCPU_hours": 0.029, "longest_run": "Our DFT code, revPBE+D3 single point with band energies (7 atoms, 75 k-points, bands at 80 k-points): 7 s on 4 vCPUs (AMD EPYC)"}, {"method": "rVV10", "program": "VASP 6.6.1", "values": {"formation energy": -0.774}}, {"method": "vdW-DF-cx", "program": "VASP 6.6.1", "values": {"formation energy": -0.766}}, {"method": "vdW-DF2", "program": "VASP 6.6.1", "values": {"formation energy": -0.796}}, {"method": "vdW-DF3-opt2", "program": "VASP 6.6.1", "values": {"formation energy": -0.778}}], "meta-GGAs": [{"method": "LAK", "program": "VASP 6.6.1", "values": {"formation energy": -0.97}}, {"method": "MS2", "program": "VASP 6.6.1", "values": {"formation energy": -0.772}}, {"method": "OFR2", "program": "VASP 6.6.1", "notes": ["In our tests this functional took one or more elements, which it isn't run on, to energies that seem too low by over 0.1 eV per atom. A compound could do the same."], "values": {"formation energy": -0.801}}, {"method": "revTPSS", "program": "VASP 6.6.1", "notes": ["In our tests this functional took one or more elements, which it isn't run on, to energies that seem too low by over 0.1 eV per atom. A compound could do the same."], "values": {"formation energy": -0.713}}, {"method": "r²SCAN", "program": "our DFT code", "values": {"formation energy": -0.891, "cohesive energy": 3.6}, "vCPU_hours": 0.058, "longest_run": "Our DFT code, r²SCAN single point with band energies (7 atoms, 75 k-points, bands at 80 k-points): 12 s on 4 vCPUs (AMD EPYC)"}, {"method": "r²SCAN", "program": "VASP 6.6.1", "values": {"formation energy": -0.889, "cohesive energy": 3.58}}, {"method": "r²SCAN", "program": "ABINIT 10.8.3", "values": {"formation energy": -0.895}}, {"method": "r²SCAN+D3", "program": "our DFT code", "values": {"formation energy": -0.896}, "vCPU_hours": 0.036, "longest_run": "Our DFT code, r²SCAN+D3 single point with band energies (7 atoms, 75 k-points, bands at 80 k-points): 10 s on 4 vCPUs (AMD EPYC)"}, {"method": "r²SCAN+D4", "program": "our DFT code", "values": {"formation energy": -0.9}, "vCPU_hours": 0.033, "longest_run": "Our DFT code, r²SCAN+D4 single point with band energies (7 atoms, 75 k-points, bands at 80 k-points): 9 s on 4 vCPUs (AMD EPYC)"}, {"method": "r²SCAN+rVV10", "program": "our DFT code", "values": {"formation energy": -0.893, "cohesive energy": 3.76}, "vCPU_hours": 0.087, "longest_run": "Our DFT code, r²SCAN+rVV10 relaxation (7 atoms, 75 k-points, 5 steps): 28 s on 4 vCPUs (Intel Xeon)"}, {"method": "r²SCAN-L", "program": "VASP 6.6.1", "notes": ["In our tests this functional took one or more elements, which it isn't run on, to energies that seem too low by over 0.1 eV per atom. A compound could do the same."], "values": {"formation energy": -0.852}}, {"method": "SCAN", "program": "VASP 6.6.1", "values": {"formation energy": -0.853}}], "hybrid functionals": [{"method": "B3LYP", "program": "our DFT code", "values": {"formation energy": -0.892}, "vCPU_hours": 0.28, "longest_run": "Our DFT code, B3LYP single point with band energies (7 atoms, 75 k-points, bands at 3 k-points): 25 s on 16 vCPUs (AMD EPYC)"}, {"method": "HSE06", "program": "our DFT code", "values": {"formation energy": -0.869}, "vCPU_hours": 0.35, "longest_run": "Our DFT code, HSE06 relaxation (7 atoms, 32 k-points, 5 steps): 43 s on 16 vCPUs (AMD EPYC)"}, {"method": "HSE06", "program": "VASP 6.6.1", "values": {"formation energy": -0.857}}, {"method": "HSE06+D3", "program": "our DFT code", "values": {"formation energy": -0.89}, "vCPU_hours": 0.23, "longest_run": "Our DFT code, r²SCAN+rVV10 relaxation (7 atoms, 75 k-points, 5 steps): 28 s on 4 vCPUs (Intel Xeon)"}, {"method": "HSEsol", "program": "our DFT code", "values": {"formation energy": -0.88}, "vCPU_hours": 0.96, "longest_run": "Our DFT code, HSEsol relaxation (7 atoms, 32 k-points, 4 steps): 3.1 min on 16 vCPUs (Intel Xeon)"}, {"method": "PBE0", "program": "our DFT code", "values": {"formation energy": -0.881}, "vCPU_hours": 0.49, "longest_run": "Our DFT code, PBE0 single point with band energies (7 atoms, 75 k-points, bands at 2 k-points): 70 s on 16 vCPUs (Intel Xeon)"}, {"method": "r²SCAN0", "program": "our DFT code", "values": {"formation energy": -0.974}, "vCPU_hours": 0.36, "longest_run": "Our DFT code, r²SCAN0 relaxation (7 atoms, 32 k-points, 4 steps): 43 s on 16 vCPUs (Intel Xeon)"}, {"method": "r²SCANh", "program": "our DFT code", "values": {"formation energy": -0.926}, "vCPU_hours": 0.27, "longest_run": "Our DFT code, r²SCANh single point with band energies (7 atoms, 75 k-points, bands at 3 k-points): 32 s on 16 vCPUs (AMD EPYC)"}]}, "without_a_value": [{"methods": ["AM05 in VASP"], "why": "It ran, and gave no value of this that we count. Its report says: Elemental S couldn't be calculated in AM05, so there is no formation energy."}]}